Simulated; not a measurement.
{"formula": "BaLaAgSe2S", "space_group": "Cmcm", "property": "electric field gradients and quadrupole couplings", "method": {"name": "r²SCAN+rVV10", "program": "dft", "known_error": "In our tests on 74 crystals, 83 quadrupole couplings of various elements lay typically 10% from the measured ones, and within 25% four times in five, though small ones can be far off."}, "notes": ["The gradients are for atoms at rest. Vzz is the tensor's principal value of largest size. A coupling is the size of eQVzz/h, for the isotope's tabulated quadrupole moment Q (Stone, IAEA, INDC(NDS)-0833, 2021).", "The remaining notes are on the crystal's structure and ground state.", "r²SCAN+rVV10 puts Cu's and Ag's filled d levels too high, so such a compound's gap is typically 0.6 to 1.1 eV too narrow, and can close."], "caution": "Some of these results are doubtful; see the notes after them.", "structure": {"cell": {"a": 4.343, "b": 14.02, "c": 10.804}, "sites": [["Ag", "4c", 0, 0.4732, 0.25], ["Ba", "4c", 0, 0.7399, 0.25], ["La", "4a", 0, 0, 0], ["Se", "8f", 0, 0.3567, 0.0588], ["S", "4c", 0, 0.0755, 0.25]], "relaxed_in": "r²SCAN+rVV10", "starting_structure": "a calculated one from the Open Quantum Materials Database"}, "values": {"sites": {"Ag": {"Vzz_1e21_V_per_m2": -1.85, "asymmetry": 0.61}, "Ba": {"Vzz_1e21_V_per_m2": -2.09, "asymmetry": 0.08, "isotope": "137Ba", "quadrupole_coupling_size_MHz": 11.9, "highest_NQR_line_MHz": 5.97}, "La": {"Vzz_1e21_V_per_m2": 3.26, "asymmetry": 0.43, "Vzz_axis": "at 69° to its shortest bond (to S)", "isotope": "139La", "quadrupole_coupling_size_MHz": 16.2, "highest_NQR_line_MHz": 3.41}, "Se": {"Vzz_1e21_V_per_m2": 12.2, "asymmetry": 0.09}, "S": {"Vzz_1e21_V_per_m2": -5.43, "asymmetry": 0.94, "isotope": "33S", "quadrupole_coupling_size_MHz": 9.11, "highest_NQR_line_MHz": 5.19}}}, "ground_state": {"method": "r²SCAN+rVV10", "program": "dft", "energy_above_hull_meV_per_atom": 0, "magnetic_order": "none"}, "notes_on_the_results": {"notes": ["Where the asymmetry is near 1, Vzz's sign and axis say little."]}, "run_times": {"this_property": ["r²SCAN+rVV10 single point with electric field gradients (12 atoms, 144 k-points): 35 s on 4 vCPUs (AMD EPYC)."]}}